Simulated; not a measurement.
{"formula": "Nd4MnOSe6", "space_group": "P6_3mc", "property": "band gap", "method": {"name": "HSE06, without phonons or spin–orbit coupling", "program": "our DFT code", "known_error": "In our tests on eight chalcogenides of divalent manganese, HSE06 missed the measured gap by 0.3 eV on average, and was about 1 eV too narrow in the one oxide."}, "notes": ["Real 4f levels can lie within the gap, and absorb light below it.", "Excitations within a partly filled d shell can absorb light far below this gap.", "The remaining notes are on the crystal's structure and ground state.", "Nd is calculated as trivalent, with its 4f electrons held in the core, so their moment and levels are left out. Its PAW file is pslibrary's, regenerated with an added f projector that was set by agreement with VASP.", "r²SCAN can choose the wrong magnetic order, or give one to a crystal that really has none."], "values": {"band_gap_eV": 2.76, "gap_type": "indirect", "valence_top_at": "M", "conduction_bottom_at": "H", "least_direct_gap_eV": 2.82, "least_direct_gap_at": "A"}, "structure": {"cell": {"a": 9.671, "c": 7.012}, "sites": [["Nd", "2b", "1/3", "2/3", 0], ["Nd", "6c", 0.2008, 0.7992, 0.454], ["Mn", "2a", 0, 0, 0.2851], ["O", "2b", "1/3", "2/3", 0.3355], ["Se", "6c", 0.1266, 0.8734, 0.0587], ["Se", "6c", 0.4689, 0.5311, 0.7381]], "relaxed_in": "r²SCAN", "starting_structure": "a measured one from the Crystallography Open Database"}, "ground_state": {"method": "r²SCAN", "program": "our DFT code", "energy_above_hull_meV_per_atom": 18, "band_gap_eV": 1.94, "magnetic_order_without_4f_moments": "antiferromagnetic"}, "run_times": {"this_property": ["Our DFT code, HSE06 single point with band energies (24 atoms, 3×3×3 k-mesh, bands at 6 k-points, spin-polarised): 14 min on 32 vCPUs (AMD EPYC)."]}}